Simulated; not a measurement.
{"formula": "Gd3AlO6", "space_group": "Cmc2_1", "property": "magnetic ground state among collinear orders", "method": {"name": "r²SCAN", "program": "dft", "known_error": "On compounds whose moments are Gd's in our tests, it told rightly whether a magnet has a net moment or is an antiferromagnet in 74 of 88, and gave a net moment to 14 of the 68 antiferromagnets."}, "notes": ["The moments are spins alone, and a site's is that within a sphere whose radius is about 0.4 of its atom's shortest bond.", "A label such as Gd1 counts that element's sites, in the structure's order.", "The gap in r²SCAN is typically 20 to 30% too narrow, by our tests."], "caution": "Some of these results are doubtful; see the notes after them.", "structure": {"cell": {"a": 8.952, "b": 11.218, "c": 5.43}, "sites": [["Gd", "4a", 0, 0.1042, 0], ["Gd", "8b", 0.1923, 0.3938, 0.0431], ["Al", "4a", 0, 0.3062, 0.58], ["O", "4a", 0, 0.2861, 0.2573], ["O", "4a", 0, 0.454, 0.7], ["O", "8b", 0.1518, 0.2394, 0.7399], ["O", "8b", 0.16, 0.0142, 0.2737]], "relaxed_in": "r²SCAN", "starting_structure": "a calculated one from the Open Quantum Materials Database"}, "values": {"magnetic_order": "antiferromagnetic", "kind_of_order_is_decided_in_this_method": false, "net_moment_μB_per_formula_unit": 0.0, "site_moments_μB": {"Gd1": [6.86, -6.86], "Gd2": [6.83, -6.83]}, "list_of_orders": [{"order": "spins opposed in none of the Gd2–Gd2 pairs at 3.44 Å, none of the Gd1–Gd1 pairs at 3.58 Å, all of the Gd1–Gd2 pairs at 3.63 Å, none of the Gd2–Gd2 pairs at 4.34 Å and none at 4.99 Å", "energy_meV_per_magnetic_atom": -3.5}, {"order": "the ground state's order (spins opposed in none of the Gd2–Gd2 pairs at 3.44 Å, all of the Gd1–Gd1 pairs at 3.58 Å, all of the Gd1–Gd2 pairs at 3.63 Å, all of the Gd2–Gd2 pairs at 4.34 Å and all at 4.99 Å)", "energy_meV_per_magnetic_atom": -3.5}, {"order": "spins opposed in none of the Gd2–Gd2 pairs at 3.44 Å, all of the Gd1–Gd1 pairs at 3.58 Å, none of the Gd1–Gd2 pairs at 3.63 Å, none of the Gd2–Gd2 pairs at 4.34 Å and all at 4.99 Å", "energy_meV_per_magnetic_atom": -3.3}, {"order": "parallel spins", "energy_meV_per_magnetic_atom": 0}]}, "ground_state": {"method": "r²SCAN", "program": "dft", "energy_above_hull_meV_per_atom": 12}, "notes_on_the_results": {"notes": ["By their coarse meshes of k-points, the list's energies can be several meV off.", "The magnetic order is undecided, since the lowest states are too close to rank with confidence. One of them has a net moment of 7.0 μB per formula unit, and the values are for another. Spins are parallel out to 3.44 Å, and opposed in all of the Gd1–Gd1 pairs at 3.58 Å and in all of the Gd2–Gd2 pairs at 3.61 Å. The spins form alternating (010) layers, 2.4 to 3.2 Å apart. The pairs that O bridges at over 140° are Gd–O–Gd at 4.99 Å (148°), all opposed.", "This is the lowest state found from 18 collinear starts. The list's distances and energies, per Gd, are from rougher runs with fewer k-points, on the structure relaxed from parallel spins. With the full k-points, and relaxed only where that promised a gain, this state lies 3.5 meV per Gd below parallel spins. The gap depends on the order: in r²SCAN and on the same k-points, another state, with a net moment of 7.0 μB per formula unit, has a gap that is 0.08 eV narrower. The list leaves out further states, from −3.1 up."]}}